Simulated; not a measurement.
{"fragment": "IrCl(CO)3", "formula": "IrC3O3Cl", "covered_by": "CO*, 6 in the cell, or 5.8 a nm²", "face": "Ir(111)", "about": "Part of a network of reactions for the thermal atomic layer deposition of Ir on itself. The slab was cut from the crystal at rev-vdW-DF2's lattice (a = 3.859 Å), and is 11.1 Å thick, with its lowest 67% of atoms held. In rev-vdW-DF2's tests of this slab with Cl, CO and an adatom, a finer k-mesh than the energies' moved an energy of adsorption by up to 0.02 eV (1.0%), a wider cell (where the site was the same) by 0.05 eV (2.3%), and more held layers by 0.06 eV (2.9%), where the percentages are of those energies' mean size.", "method": "Plane-wave PAW DFT in our DFT code. rev-vdW-DF2 made the structures and vibrations, from starts that learned potentials proposed, and r²SCAN+rVV10, optB88-vdW and RPBE are single points on those structures. optB88-vdW is close kin to rev-vdW-DF2, so their agreement shows little. RPBE has no dispersion, so it binds large fragments too weakly, to the slab and to each other. A star marks what is adsorbed. Energies are electronic, with no zero-point energy unless they say so. PET-MAD ran with D3 dispersion. The slab is Ir96, with its lowest 64 atoms held, in a cell of 1.03 nm² by 30 Å, with a dipole correction. Its k-mesh is 2×2 shifted for structures and 3×3 shifted for energies, which are extrapolated from a Gaussian smearing of 0.2 eV. Each energy had a search for lower electronic states. rev-vdW-DF2's also tested for a magnet, and the other methods have spin only where it found one. In a bond or a structure the slab's atoms are marked (s) and the layer's (l), and z is from the slab's highest atom under the layer alone. Atoms count as bonded within 1.22 times the sum of their covalent radii plus 0.1 Å, and hollows of different stacking aren't told apart. Wavenumbers are with the slab held still, so by the reduced mass the stretch of a bond to one of its atoms is too low, by up to about half where that atom is much the lighter. The layer is held still too, so the stretch of a heavy atom's bond to one of its light atoms can be several times too low. The layer's copies are spectators, and whatever the equation names is added to them. Every structure has that same count, which stay whole on the slab but are arranged anew, and its energy is taken against the layer alone, as its own search arranged it, which needn't be the lowest way. What is added can squeeze the spectators into the rest of a small cell, which can cost more than on a wide face at this coverage. Only a metal atom that is added, bare or in a complex, may bond to spectators, and not if one of its ligands is their like. Any other bond to one counts as another species, and so as another step. Whether such a layer would form, or last at a process's temperature, isn't tested here.", "the_layer_alone_in_rev-vdW-DF2": {"copies_by_their_bonds": {"C to 1 Ir": 6}}, "known_errors": ["Against 9 binding energies of H, O and small molecules on Ru, Rh and Ir, derived from measurements, the mean absolute error was 0.33 eV (29% of the mean size) in rev-vdW-DF2, 0.49 (43%) in r²SCAN+rVV10, 0.33 (29%) in optB88-vdW and 0.29 (25%) in RPBE. In rev-vdW-DF2, all of them were too strong. RPBE's error is mostly that of NH₃ and two alkanes, which it binds too weakly or not at all. In rev-vdW-DF2, 7 differences between them of over 0.2 eV (0.61 on average) were 25% off, and 100% had the right sign. So rev-vdW-DF2 missed our pass mark (0.2 eV and 25%, with differences under 50% off and 85% right in sign). Trends between faces are barely tested. No measured case had a halogen, a precursor or a large ligand, or was on Mo or a compound.", "In all 26 whole reactions that were checked against tabulated enthalpies (of metal halides, carbonyls and RuO₄), all four methods put the way from the gaseous precursor to the film too far uphill, by a mean 1.6 to 1.9 eV a molecule (47% to 57% of the mean size). Their spread doesn't show this error, and how it's shared among the steps is unknown.", "That check is of clean faces. Among spectators only two values were checked, water's binding among O on Ru and CO's barrier to burning among O on Rh (with 0.44 of a layer, against the measured 0.5), and the mean absolute error was 0.18 eV (20% of the mean size) in rev-vdW-DF2, 0.33 (37%) in r²SCAN+rVV10, 0.18 (21%) in optB88-vdW and 0.27 (30%) in RPBE. These are too few for a pass.", "A lower arrangement may exist. A fragment that is no step's reactant has seldom had such a start.", "Of 161 random states and tops on covered faces, a search twice as long from another seed found one lower by over 0.1 eV for 29 (18%), by 1.12 eV at most, and only a higher one for 25. It found one for 1 of the 2 that had none.", "In 14 random cases with no spin in the narrower cells, VASP's r²SCAN+rVV10 gave the saddles' heights over their two ends within 0.008 eV of this program's on average (1.0% of their mean size), and 0.04 eV at worst."], "search": "The learned potential PET-MAD relaxed 56 starts, and then 32 changes to the lowest. The starts brought the free molecule down onto the layer or into a hole in it, or took its poses from the clean face, so a lower form may lie behind a barrier. Some were set aside, as it broke up (3 starts); it left the surface (2 starts). Another learned potential relaxed the lowest again. DFT relaxed 5 of the proposed structures.", "reaction": "IrCl(CO)3(g) → IrCl(CO)3*", "its_energy_eV": {"covered": {"rev-vdW-DF2": -2.47, "r²SCAN+rVV10": -3.09, "optB88-vdW": -2.39, "RPBE": 0.09, "range": "3.18 eV, 158% of their mean size (0.70 eV without RPBE)", "signs": "differ, but only by RPBE's"}, "clean": {"rev-vdW-DF2": -3.33, "r²SCAN+rVV10": -3.95, "optB88-vdW": -3.24, "RPBE": -1.56}}, "rise_from_the_clean_face_eV": {"rev-vdW-DF2": 0.86, "r²SCAN+rVV10": 0.86, "optB88-vdW": 0.85, "RPBE": 1.64, "range": "0.79 eV, 75% of their mean size (0.01 eV without RPBE)", "signs": "agree"}, "entrance": "PET-MAD pressed the molecule through the layer onto the slab and lifted it off in several ways, and DFT relaxed only the highest point of the lowest one or two, with the height of its centre held and springs that keep its bonds from stretching far, which can raise it. A point whose layer then moved by over 0.8 Å is passed over, so the easiest way in may be lower. It lay 5.3 Å from the slab, and at -0.11 eV against the free molecule in rev-vdW-DF2. So no clear barrier over the gas was seen, but the potential may hide one further in.", "in_rev-vdW-DF2": {"bonded": "Ir to 3 Ir; C to 1 Ir (×2); Cl to 1 Ir", "bonded_on_the_clean_face": "Ir to 3 Ir; C to 1 Ir (×2); Cl to 1 Ir", "bonds_to_the_slab_Å": {"Ir1–Ir(s)": [2.75, 2.75, 2.81], "C2–Ir(s)": [2.02], "C6–Ir(s)": [2.04], "Cl8–Ir(s)": [2.45]}, "own_bonds_Å": {"Ir1–C2": 2.03, "C2–O3": 1.18, "Ir1–C4": 1.89, "C4–O5": 1.15, "Ir1–C6": 2.01, "C6–O7": 1.19, "Ir1–Cl8": 2.51}, "bader_charge_e": -0.41, "bader_charges_e": {"Ir1": 0.52, "C2": 0.85, "O3": -1.08, "C4": 0.99, "O5": -1.06, "C6": 0.8, "O7": -1.08, "Cl8": -0.36}, "work_function_eV": {"the_layer_alone": 6.11, "with_it": 6.22}, "wavenumbers_cm-1": "49 60 72 78 83 96 108 119 198 223 227 230 384 414 418 436 449 472 483 506 561 1752 1785 2033", "to_the_nearest_spectators_Å": ["Cl8–C(l) 3.10", "Ir1–C(l) 3.22", "O3–O(l) 3.24"], "structure_Å": "Ir1 0.00 0.00 2.10; C2 -0.47 -1.96 1.87; O3 -0.76 -2.82 2.62; C4 0.07 0.35 3.96; O5 0.10 0.59 5.08; C6 -1.91 0.60 1.94; O7 -2.85 0.77 2.65; Cl8 2.36 -0.86 2.17; Ir(s) -0.21 -1.62 -0.10; Ir(s) -1.61 0.80 -0.06; Ir(s) 1.16 0.80 -0.26; Ir(s) 2.52 -1.52 -0.18; C(l) 5.42 -1.21 1.80; C(l) -0.32 3.19 1.80; O(l) -3.85 -3.72 2.96"}, "doubts": ["Some of these results are doubtful; see the notes after them."], "notes_on_the_results": {"doubts": ["On PET-MAD 22 of 64 starts of IrCl(CO)3* on the clean face broke up, so it may split as it lands. Its state is only the lowest that stayed whole."]}, "run_times": ["a search for a fragment's layers with the learned potential PET-MAD (136 atoms): 3,047 s on 16 vCPUs (AMD EPYC).", "anneals by molecular dynamics, and relaxations with a learned potential, and not DFT (108 atoms): 97 s on one shared H100.", "relaxations with a learned potential, and not DFT, 2 runs (108 to 116 atoms): 1 s each on one shared H100.", "rev-vdW-DF2 relaxation of a slab in our DFT code, 10 runs (108 to 116 atoms): 97 to 679 s each on 16 vCPUs (AMD EPYC, Intel Xeon).", "rev-vdW-DF2 single point on a slab in our DFT code, with a search for lower electronic states, 7 runs (108 to 116 atoms): 56 to 2,717 s each on 16 vCPUs (AMD EPYC, Intel Xeon).", "a search for a fragment's poses with the learned potential PET-MAD (104 atoms): 757 s on 16 vCPUs (AMD EPYC).", "a search for a fragment's poses among spectators with the learned potential PET-MAD (116 atoms): 1,641 s on 16 vCPUs (Intel Xeon).", "r²SCAN+rVV10 single point on a slab in our DFT code, with a search for lower electronic states, 4 runs (108 to 116 atoms): 286 to 775 s each on 16 vCPUs (AMD EPYC, Intel Xeon).", "optB88-vdW single point on a slab in our DFT code, with a search for lower electronic states, 4 runs (108 to 116 atoms): 101 to 422 s each on 16 vCPUs (AMD EPYC, Intel Xeon).", "RPBE single point on a slab in our DFT code, with a search for lower electronic states, 4 runs (108 to 116 atoms): 104 to 279 s each on 16 vCPUs (AMD EPYC, Intel Xeon).", "rev-vdW-DF2 force constants of an adsorbate by finite differences in our DFT code, 2 runs (116 atoms): 814 to 936 s each on 16 vCPUs (AMD EPYC, Intel Xeon).", "rev-vdW-DF2 relaxation with a molecule's height held in our DFT code, with the learned potential PET-MAD choosing the steps, 2 runs (116 atoms): 393 to 1,242 s each on 16 vCPUs (AMD EPYC, Intel Xeon)."]}